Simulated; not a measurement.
{"formula": "PtTe", "space_group": "R-3m", "property": "relaxed structure and ground state", "method": {"name": "PBE", "program": "dft", "in_general": "The crystal is relaxed with density functional theory in a plane-wave PAW code, using PBE, a GGA functional, with spin. DFT starts from a learned potential's guess (PET-MAD or PET-OMat) where that lies near the starting structure, and from the starting structure too where the guess goes far. A few collinear magnetic orders are tried wherever a moment survives, and the relaxation keeps the starting symmetry unless such an order lowers it. All this is at 0 K, for perfectly ordered crystals, without zero-point energy, spin–orbit coupling, a Hubbard U or long-range dispersion forces."}, "structure": {"cell": {"a": 4.016, "c": 20.561}, "sites": [["Pt", "6c", 0, 0, 0.1306], ["Te", "6c", 0, 0, 0.4039]], "relaxed_in": "PBE", "starting_structure": "a measured one from the Crystallography Open Database", "before_relaxation": {"space_group": "R-3m", "cell": {"a": 3.963, "c": 19.98}, "sites": [["Pt", "6c", 0, 0, 0.13], ["Te", "6c", 0, 0, 0.402]]}}, "values": {"volume_Å3_per_atom": 23.93, "density_g_per_cm3": 11.2, "formation_energy_eV_per_atom": -0.336, "band_gap_eV": 0.0, "magnetic_order": "none"}, "measured": ["Measured at an unlisted temperature: a = 3.963 Å and c = 19.980 Å (Zeitschrift für Kristallographie 193, 217, 1990; COD 8104022). The relaxed volume is 5.7% larger. In the measured cell, the relaxed fractional coordinates put every atom within 0.04 Å of its measured place."], "notes_on_the_results": {"notes": ["Relaxed PtTe: space group R-3m, 4 atoms in the primitive cell, 23.93 Å³ per atom, 11.20 g/cm³", "Neighbours: Pt has 3 Te at 2.63 Å and 3 Pt at 2.75 Å. Te has 3 Pt at 2.63 Å.", "The strongest bonds, judged by their lengths, form layers, and the shortest contact between those is Te–Te at 3.71 Å.", "Formation energy: −0.336 eV per atom, from fcc Pt (space group Fm-3m) and trigonal Te (space group P3_121).", "Magnetism: no moments. No lower state came from starting with parallel spins.", "Band gap (PBE): none, so it is a metal. The density of states at the Fermi level, averaged over about 0.1 eV, is 0.48 per eV per atom."]}, "run_times": {"this_calculation": ["PBE single point, 4 runs (4 atoms): from 3 s (108 k-points, spin-polarised) to 6 s (392 k-points, spin-polarised, light settings) on 4 vCPUs (AMD EPYC), summing to 17 s.", "PBE relaxation (4 atoms, 500 k-points, 7 steps): 7 s on 4 vCPUs (AMD EPYC).", "PBE relaxation (4 atoms, 2,704 k-points, 7 steps): 14 s on 16 vCPUs (AMD EPYC).", "PBE single point with band energies (4 atoms, 500 k-points, bands at 213 k-points): 7 s on 4 vCPUs (AMD EPYC).", "Together these used 5.8 vCPU-minutes."]}}